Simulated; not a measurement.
{"formula": "SrRh6Ga12", "space_group": "R-3m", "property": "electric field gradients and quadrupole couplings", "method": {"name": "r²SCAN", "program": "dft", "known_error": "In our tests on 74 crystals, 83 quadrupole couplings of various elements lay typically 10% from the measured ones, and within 25% four times in five, though small ones can be far off."}, "notes": ["The gradients are for atoms at rest. Vzz is the tensor's principal value of largest size. A coupling is the size of eQVzz/h, for the isotope's tabulated quadrupole moment Q (Stone, IAEA, INDC(NDS)-0833, 2021). A site's number counts its element's sites in the structure's order."], "caution": "Some of these results are doubtful; see the notes after them.", "structure": {"cell": {"a": 11.336, "c": 8.614}, "sites": [["Sr", "3a", 0, 0, 0], ["Rh", "18h", 0.1382, 0.8618, 0.5884], ["Ga", "18g", 0.3838, 0, 0.5], ["Ga", "18h", 0.0936, 0.9064, 0.3185]], "relaxed_in": "r²SCAN", "starting_structure": "a calculated one from the Alexandria database"}, "values": {"sites": {"Sr": {"Vzz_1e21_V_per_m2": -0.45, "asymmetry": 0.0, "isotope": "87Sr", "quadrupole_coupling_size_MHz": 3.31, "highest_NQR_line_MHz": 0.552}, "Rh": {"Vzz_1e21_V_per_m2": -2.62, "asymmetry": 0.89}, "Ga1": {"Vzz_1e21_V_per_m2": 6.33, "asymmetry": 0.26, "Vzz_axis": "at 55° to its shortest bond (to Rh)", "isotope": "69Ga", "quadrupole_coupling_size_MHz": 26.2, "highest_NQR_line_MHz": 13.2}, "Ga2": {"Vzz_1e21_V_per_m2": 8.47, "asymmetry": 0.53, "Vzz_axis": "at right angles to c", "isotope": "69Ga", "quadrupole_coupling_size_MHz": 35.0, "highest_NQR_line_MHz": 18.3}}}, "ground_state": {"method": "r²SCAN", "program": "dft", "energy_above_hull_meV_per_atom": 45, "magnetic_order": "none"}, "notes_on_the_results": {"notes": ["By Löwdin's projections, Ga1's p orbital along the axis of Vzz holds 0.66 electrons, and the two across it 0.72 each on average; Ga2's p orbital along the axis of Vzz holds 0.56 electrons, and the two across it 0.71 each on average. These counts move charge from anions to cations, so they compare only between sites with like neighbours, and to about 0.03 electron. In our tests an imbalance of under 0.2 electron followed the gradient poorly.", "At Sr and Rh, a coarser mesh of k-points may change the gradient by up to a quarter, or by 0.04 × 10²¹ V/m² where it is small.", "Where the asymmetry is near 1, Vzz's sign and axis say little."]}, "run_times": {"this_property": ["r²SCAN single point with electric field gradients, 2 runs (19 atoms): 14 s (7×7×7 k-mesh) and 31 s (9×9×9 k-mesh) on 16 vCPUs (Intel Xeon).", "r²SCAN single point (19 atoms, 7×7×7 k-mesh): 16 s on 16 vCPUs (AMD EPYC).", "Together these used 16 vCPU-minutes."]}}